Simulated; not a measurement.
{"formula": "C5H6MnN2O6", "space_group": "P2_1/c", "property": "magnetic ordering temperature, exchange couplings and magnons", "method": {"name": "r²SCAN+U+rVV10 (U = 1.7 eV on Mn) fit to collinear orders' energies, with a classical Monte Carlo", "program": "The DFT code and UppASD 6.0.2", "known_error": "On oxides and fluorides with a U it was mostly too low, and came within a quarter of the measured ordering temperature for 7 of 9 in our first test but only 1 of 11 in a second, where it gave 0.1 to 2 times the measured one, and it was far too high for a ferromagnetic iodide."}, "notes": ["These values belong to the calculated collinear order, which may well not be the real one, and another order would have others.", "The couplings are from the energies of collinear orders, with the relaxed crystal held. 12 runs were made, in cells of up to 160 atoms. The k-meshes have 6 to 12 points.", "The Curie–Weiss temperature is much rougher than an ordering temperature, and can have the wrong sign where couplings compete.", "A coupling's neighbours are the number of such pairs that an atom of its first site has, on average.", "With the same couplings, quantum spins S would have mean-field and Curie–Weiss temperatures (S + 1)/S times as large as these classical ones.", "With a U the couplings and magnons may still be too strong. Classical spins order too low, which can hide that in the temperature.", "The remaining notes are on the crystal's structure and ground state.", "In our tests on oxides of divalent Mn or Ni, the gap in r²SCAN with a U was mostly too narrow, by up to 1.8 eV.", "r²SCAN+U+rVV10 can choose the wrong magnetic order, or give one to a crystal that really has none."], "caution": "Some of these results are doubtful; see the notes after them.", "structure": {"cell": {"a": 6.304, "b": 6.07, "c": 19.843, "beta": 91.52}, "sites": [["Mn", "4e", 0.0769, 0.1604, 0.2993], ["C", "4e", 0.1014, 0.6482, 0.3473], ["C", "4e", 0.1763, 0.5136, 0.4052], ["C", "4e", 0.2167, 0.5611, 0.4733], ["C", "4e", 0.2853, 0.1372, 1.001], ["C", "4e", 0.3473, 0.21, 0.0701], ["O", "4e", 0.0514, 0.5393, 0.2941], ["O", "4e", 0.0939, 0.6476, 0.8533], ["O", "4e", 0.2572, 0.6809, 0.1683], ["O", "4e", 0.3369, 0.0733, 0.1174], ["O", "4e", 0.3731, 0.1782, 0.2488], ["O", "4e", 0.4036, 0.0917, 0.5759], ["N", "4e", 0.2185, 0.1988, 0.8923], ["N", "4e", 0.2826, 0.2137, 0.4503], ["H", "4e", 0.1966, 0.7151, 0.4995], ["H", "4e", 0.2846, 0.6813, 0.6437], ["H", "4e", 0.3068, 0.5623, 0.1381], ["H", "4e", 0.3518, 0.0613, 0.4508], ["H", "4e", 0.3832, 0.1483, 0.2002], ["H", "4e", 0.5138, 0.1743, 0.2707]], "relaxed_in": "r²SCAN+U+rVV10 (U = 1.7 eV on Mn)", "starting_structure": "a measured one from the Crystallography Open Database"}, "values": {"neel_temperature_K": null, "mean_field_temperature_K": 20, "curie_weiss_temperature_K": -23, "model_keeps_the_order": true, "magnon_bandwidth_meV": 1.9, "fastest_magnon_speed_km_per_s": 0.87, "mean_spins_with_what_they_induce_μB": {"Mn": 5.0}, "chief_couplings": [{"pair": "Mn–Mn", "distance_Å": 3.72, "neighbours": 2, "spins": "opposed", "J_meV": -2.75}, {"pair": "Mn–Mn", "distance_Å": 6.07, "neighbours": 2, "spins": "parallel", "J_meV": -0.19}]}, "ground_state": {"method": "r²SCAN+U+rVV10", "program": "dft", "energy_above_hull_meV_per_atom": 146, "magnetic_order": "antiferromagnetic"}, "notes_on_the_results": {"notes": ["They are fitted to E = −Σ J e·e over pairs of unit vectors, so a positive J favours parallel spins. There are 5 couplings, out to 8.3 Å, which take in those of longer bonds. Of the couplings, 3 are too small to tell from none, and taken as none. The fit misses the energies by 0.02 meV per spin, where those energies span 5.6 meV per spin.", "All of one atom's couplings add up to: Mn +5.14 meV. In such a sum each counts as positive where it favours this order. In the model, parallel spins lie 5.5 meV per spin above this order, with the structure held.", "In the model this order is stable against every small turn, so no spiral, canting or other order lies lower.", "In a classical Monte Carlo (UppASD) it orders at 0.54 K, against 20 K in mean field. Its couplings of over a twentieth of the strongest join the spins only into chains. The Monte Carlo's figure then rests on what little holds the order together, and on the shape of the sample that was simulated, so it isn't given as a value. Whether and where the real crystal orders would also depend on quantum fluctuations and on the anisotropy, which is left out.", "The magnons are from linear spin-wave theory without anisotropy. The long waves' speed in the slowest direction couldn't be settled."]}, "run_times": {"this_property": ["r²SCAN+U+rVV10 single point, 12 runs (spin-polarised): from 9 s (80 atoms, 12 k-points) to 73 s (160 atoms, 6 k-points) on 16 vCPUs, summing to 5.2 min.", "UppASD, classical Heisenberg Monte Carlo temperature scan with the model's ground state and spin waves (4 spins and 8 couplings per cell, supercells of some thousands of spins): 17 s on 16 vCPUs (Intel Xeon).", "Together these used 88 vCPU-minutes."]}}